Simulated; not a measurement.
{"material": "amorphous SiO₂/largely crystalline HfO₂ with an oxide layer of Bi", "family": "dipole layers between amorphous silica and largely crystalline hafnia", "design": {"dopant": "Bi", "codopant": null, "share": 50}, "added_cations_1e14_per_cm2": {"Bi": 7.26}, "method": "Learned potentials made this structure. NEP89 quenched the two films, and PET-MAD relaxed them, and then, with every mass set to 25 u, melted the middle of the stack at 5000 K, held it at 3200 K for 4.5 ps, cooled it to 1400 K in 9 ps and then to 100 K, and relaxed it. r²SCAN at 500 eV (PAW, Γ point, dipole correction) then relaxed it for up to 12 steps, towards 0.12 eV/Å. Atoms tagged 0 stayed where the potentials put them, and those tagged 2 moved as one body. The undoped stacks' and crystalline oxides' values were calculated beforehand in the DFT code, with the same PAW files. A threshold shift is the vacuum step of a blank, which is the same stack with a layer of HfO₂, less this stack's.", "check_against_measurements": "This method missed its check: for six elements, differences between mean shifts were 0.32 V off, where 0.25 was allowed and predicting no change gives 0.44. That supports a large change's direction, and not its size. The other quantities are unchecked. No measured shift was compared for Bi.", "limits": "There is no silicon channel, gate metal or fixed charge, and the layer was put at the interface by hand. The potentials have no explicit long-range electrostatics. PET-MAD's energies favour large dipoles more than r²SCAN's do, so it probably exaggerates differences between layers. The slab's free faces can set its gap. The melt's height is fixed by an assumed volume for each oxide, which the added thickness mostly repeats.", "note": "This is one small glass. Its step scatters from glass to glass by 0.6 to 1.2 V, depending on the layer, so only the mean of many is a prediction. A state's shares are as the DFT code divides it among the atoms, and another division would give other shares.", "zero_of_the_shifts": "The blank only adds HfO₂ to HfO₂, which should shift nothing, yet its vacuum step lies 0.26 ± 0.05 V from that of the stack with no layer, for an unknown cause. So the zero of these shifts is unsure by about that much, and those from the blank were mostly more negative than the measured ones.", "threshold_shift_of_all_cells_V": {"mean": -0.673, "standard_error": 0.064, "cells": 128, "mean_from_the_stack_with_no_layer": -0.408}, "r2SCAN": {"vacuum_step_hafnia_less_silica_eV": -0.869, "slab_gap_eV": 3.54, "highest_filled_state_shares": {"O": 0.82, "Si": 0.01, "Hf": 0.02, "Bi": 0.16}, "lowest_empty_state_shares": {"O": 0.44, "Si": 0.02, "Hf": 0.04, "Bi": 0.51}, "threshold_shift_V": -0.5, "largest_force_left_eV_per_angstrom": 0.165, "dopants": {"Bi": {"effective_coordination_number": 3.57, "oxygen_bond_angstrom": 2.18, "share_of_its_oxygens_on_Si": 0.4, "share_of_its_oxygens_on_Hf": 0.68}}, "Si_O_Si_bridges": 40, "oxygens_on_one_Si": 16, "O_O_bonds": 0}, "structure_from_the_learned_potentials": {"cell_angstrom": [10.5, 10.5, 30.0], "elements": "O O Si O O O O Si Si O O Si O O O Si O O Si Si Si O O Si O O O Si O O Si Si O O O O O Si Si O O O Si Si O O Si O O Si O O O O O O O O O Si O Si Si O O O O Si Si O O Si Hf O O O Hf Hf O O O Hf O Hf O Hf Hf O O Hf Hf O O O O Hf O O O O Hf Hf O Hf Hf O O O O O O O O O Hf Hf Hf Hf O O O O O Hf O O Hf O O O O Hf O O O Hf Hf O O O Hf O O O O O O O Bi O Bi Bi Bi O O O Bi Bi Bi O Bi O O O", "tags": "10001011101011000110110111110011001110110101000100010101111001010000100011221212111121222222212221121212211211221112122212211111111212221122122111111111111111111111", "positions_angstrom": [[9.581, 6.427, 14.167], [0.514, 7.755, 8.274], [7.578, 5.099, 6.313], [5.448, 2.96, 7.667], [8.184, 10.356, 15.87], [6.96, 9.418, 6.096], [7.547, 0.642, 13.212], [9.116, 4.512, 10.586], [2.655, 0.518, 9.758], [1.35, 4.02, 5.728], [2.834, 6.063, 17.317], [0.034, 3.964, 6.713], [1.284, 1.358, 10.016], [3.107, 10.461, 11.244], [3.249, 5.728, 5.959], [6.077, 6.374, 8.566], [7.47, 6.648, 5.739], [9.647, 5.894, 9.837], [10.178, 1.616, 10.115], [3.808, 7.034, 6.723], [6.067, 3.333, 10.85], [7.535, 4.042, 10.568], [5.039, 7.69, 5.894], [6.564, 2.227, 19.867], [1.139, 6.441, 12.434], [9.938, 3.212, 10.016], [6.196, 1.712, 10.646], [4.267, 4.275, 13.129], [6.71, 7.757, 8.0], [0.316, 5.029, 7.904], [6.361, 0.226, 10.006], [3.837, 7.354, 17.142], [4.504, 6.445, 8.097], [2.979, 3.756, 7.8], [8.524, 0.083, 18.614], [1.03, 1.174, 14.468], [0.665, 4.34, 14.126], [4.164, 3.02, 8.624], [0.006, 5.522, 13.216], [9.228, 9.161, 12.646], [4.05, 3.232, 5.476], [1.832, 6.067, 9.928], [5.555, 2.891, 6.061], [8.515, 0.007, 12.092], [9.461, 0.794, 8.907], [3.743, 1.508, 9.032], [9.966, 0.881, 7.377], [5.17, 9.603, 10.15], [0.534, 10.145, 7.065], [2.902, 4.169, 6.208], [2.411, 9.718, 8.804], [6.09, 6.358, 10.166], [6.595, 4.036, 5.548], [5.528, 3.608, 12.342], [0.008, 2.388, 7.101], [3.268, 3.079, 13.66], [7.888, 7.509, 18.92], [3.439, 5.287, 12.1], [3.218, 7.827, 11.25], [0.559, 6.25, 8.915], [9.084, 4.483, 6.147], [4.145, 9.172, 11.382], [1.488, 8.949, 7.718], [4.796, 3.789, 9.906], [8.576, 0.774, 6.567], [6.12, 1.372, 5.886], [6.996, 5.216, 7.848], [7.029, 0.372, 6.822], [2.444, 6.398, 11.434], [2.605, 8.134, 6.832], [6.599, 0.377, 8.446], [6.583, 7.89, 6.375], [1.769, 2.212, 19.134], [2.874, 0.39, 18.955], [6.484, 5.722, 24.516], [1.565, 0.474, 22.71], [4.401, 4.024, 20.44], [2.676, 9.221, 22.992], [5.029, 7.238, 18.32], [9.342, 3.972, 22.512], [2.898, 2.206, 20.859], [1.693, 5.927, 19.074], [0.618, 9.784, 16.676], [9.648, 4.142, 20.374], [4.041, 2.224, 24.48], [1.47, 9.239, 18.553], [0.089, 0.47, 24.097], [4.095, 0.474, 22.516], [9.29, 2.223, 24.471], [2.679, 2.223, 23.001], [7.926, 5.721, 22.988], [9.288, 5.726, 24.467], [6.485, 9.217, 24.516], [5.408, 2.238, 21.022], [1.232, 2.222, 24.524], [5.34, 0.468, 24.101], [4.092, 3.971, 22.517], [2.603, 7.691, 19.379], [8.302, 9.266, 20.902], [6.811, 3.969, 22.709], [4.279, 7.555, 20.4], [5.339, 7.469, 24.094], [6.915, 5.613, 16.758], [5.34, 3.97, 24.102], [7.927, 2.221, 22.994], [0.268, 7.35, 18.545], [2.94, 5.564, 20.757], [1.562, 3.972, 22.711], [5.462, 5.793, 20.357], [5.493, 9.185, 20.156], [9.339, 7.47, 22.505], [6.812, 0.47, 22.707], [0.692, 4.077, 18.592], [8.645, 4.558, 18.622], [9.622, 0.639, 16.996], [0.087, 3.971, 24.1], [6.143, 6.339, 15.058], [2.676, 5.723, 22.994], [1.231, 5.724, 24.518], [9.343, 0.475, 22.509], [0.22, 5.798, 20.588], [4.09, 7.469, 22.51], [6.484, 2.218, 24.52], [4.256, 0.418, 20.432], [8.033, 2.178, 20.604], [0.132, 2.332, 20.509], [9.589, 0.39, 20.372], [7.272, 8.177, 14.698], [6.571, 6.078, 13.116], [3.019, 8.769, 17.183], [3.382, 3.592, 18.762], [0.087, 7.471, 24.092], [0.263, 9.219, 20.307], [1.558, 7.472, 22.7], [4.042, 9.219, 24.467], [7.926, 9.22, 22.986], [6.914, 5.709, 18.84], [4.66, 7.432, 15.735], [6.81, 7.471, 22.699], [1.233, 9.218, 24.516], [9.443, 7.542, 20.302], [9.291, 9.222, 24.462], [4.04, 5.724, 24.472], [8.16, 5.684, 20.811], [4.585, 1.426, 15.933], [9.404, 2.536, 16.68], [5.985, 0.951, 19.049], [2.08, 2.081, 16.932], [1.304, 2.598, 13.049], [5.165, 8.922, 12.615], [9.408, 8.489, 14.654], [6.714, 9.348, 18.403], [6.375, 10.237, 14.692], [6.204, 3.663, 19.163], [0.394, 0.693, 18.707], [9.628, 1.085, 11.548], [9.817, 4.492, 16.863], [2.587, 0.308, 15.729], [6.9, 7.503, 11.749], [9.564, 4.737, 12.127], [3.829, 3.31, 16.477], [4.767, 4.901, 14.537], [7.641, 10.073, 10.777], [3.168, 9.302, 21.03]]}, "structure_after_r2SCAN": {"cell_angstrom": [10.5, 10.5, 30.0], "elements": "O O Si O O O O Si Si O O Si O O O Si O O Si Si Si O O Si O O O Si O O Si Si O O O O O Si Si O O O Si Si O O Si O O Si O O O O O O O O O Si O Si Si O O O O Si Si O O Si Hf O O O Hf Hf O O O Hf O Hf O Hf Hf O O Hf Hf O O O O Hf O O O O Hf Hf O Hf Hf O O O O O O O O O Hf Hf Hf Hf O O O O O Hf O O Hf O O O O Hf O O O Hf Hf O O O Hf O O O O O O O Bi O Bi Bi Bi O O O Bi Bi Bi O Bi O O O", "tags": "10001011101011000110110111110011001110110101000100010101111001010000100011221212111121222222212221121212211211221112122212211111111212221122122111111111111111111111", "positions_angstrom": [[9.417, 6.73, 13.802], [0.514, 7.755, 8.274], [7.578, 5.099, 6.313], [5.448, 2.96, 7.667], [8.388, 10.677, 15.642], [6.96, 9.418, 6.096], [7.494, 0.965, 13.12], [9.108, 4.53, 10.544], [2.656, 0.522, 9.759], [1.35, 4.02, 5.728], [2.791, 6.894, 16.901], [0.034, 3.964, 6.713], [1.295, 1.386, 10.0], [3.137, 10.465, 11.23], [3.249, 5.728, 5.959], [6.077, 6.374, 8.566], [7.47, 6.648, 5.739], [9.634, 5.923, 9.811], [10.194, 1.666, 10.078], [3.808, 7.034, 6.723], [6.039, 3.385, 10.859], [7.531, 4.061, 10.59], [5.039, 7.69, 5.894], [6.529, 2.999, 19.541], [1.112, 6.641, 12.269], [9.931, 3.257, 9.924], [6.151, 1.767, 10.623], [4.177, 4.339, 13.089], [6.71, 7.757, 8.0], [0.316, 5.029, 7.904], [6.37, 0.283, 10.009], [3.927, 8.058, 16.818], [4.504, 6.445, 8.097], [2.979, 3.756, 7.8], [8.621, 1.034, 18.18], [0.556, 1.662, 14.68], [0.638, 4.747, 14.126], [4.164, 3.02, 8.624], [-0.039, 5.787, 13.066], [9.23, 9.437, 12.762], [4.05, 3.232, 5.476], [1.86, 6.056, 9.865], [5.555, 2.891, 6.061], [8.499, 0.218, 12.118], [9.461, 0.794, 8.907], [3.743, 1.508, 9.032], [9.966, 0.881, 7.377], [5.201, 9.641, 10.101], [0.534, 10.145, 7.065], [2.902, 4.169, 6.208], [2.411, 9.718, 8.804], [6.123, 6.382, 10.162], [6.595, 4.036, 5.548], [5.471, 3.684, 12.337], [0.008, 2.388, 7.101], [3.161, 3.149, 13.572], [8.048, 8.105, 18.449], [3.381, 5.352, 12.058], [3.262, 7.86, 11.139], [0.559, 6.25, 8.915], [9.084, 4.483, 6.147], [4.194, 9.185, 11.322], [1.488, 8.949, 7.718], [4.783, 3.831, 9.886], [8.576, 0.774, 6.567], [6.12, 1.372, 5.886], [6.996, 5.216, 7.848], [7.029, 0.372, 6.822], [2.451, 6.474, 11.347], [2.605, 8.134, 6.832], [6.599, 0.377, 8.446], [6.583, 7.89, 6.375], [1.808, 3.027, 18.71], [2.958, 1.222, 18.571], [6.415, 6.5, 24.114], [1.496, 1.252, 22.308], [4.348, 4.785, 20.088], [2.607, 9.999, 22.59], [5.118, 7.839, 17.984], [9.273, 4.751, 22.109], [2.883, 3.008, 20.455], [1.74, 6.589, 18.639], [0.913, 10.365, 16.517], [9.646, 4.876, 20.016], [3.972, 3.002, 24.078], [1.648, 10.01, 18.423], [0.02, 1.249, 23.695], [4.026, 1.253, 22.114], [9.221, 3.002, 24.069], [2.61, 3.002, 22.598], [7.857, 6.5, 22.586], [9.22, 6.505, 24.065], [6.416, 9.995, 24.114], [5.394, 3.001, 20.71], [1.164, 3.0, 24.122], [5.271, 1.246, 23.699], [4.023, 4.749, 22.114], [2.691, 8.352, 18.97], [8.175, 10.055, 20.323], [6.742, 4.748, 22.307], [4.306, 8.261, 20.051], [5.27, 8.247, 23.692], [6.914, 6.013, 16.485], [5.271, 4.748, 23.7], [7.858, 2.999, 22.591], [0.343, 8.071, 18.234], [2.923, 6.338, 20.399], [1.493, 4.75, 22.308], [5.478, 6.53, 20.1], [5.432, 9.932, 19.946], [9.27, 8.249, 22.102], [6.743, 1.248, 22.304], [0.625, 4.804, 18.152], [8.561, 5.156, 18.338], [9.865, 1.321, 16.448], [0.018, 4.75, 23.697], [6.07, 6.696, 14.856], [2.607, 6.502, 22.592], [1.162, 6.502, 24.116], [9.274, 1.254, 22.107], [0.235, 6.513, 20.205], [4.021, 8.247, 22.108], [6.415, 2.996, 24.118], [4.264, 1.167, 20.078], [8.004, 2.967, 20.25], [0.156, 3.098, 20.139], [9.625, 1.248, 19.912], [7.324, 8.389, 14.656], [6.564, 6.191, 13.014], [3.359, 9.605, 16.936], [3.262, 4.543, 18.414], [0.018, 8.249, 23.689], [0.205, 10.017, 19.932], [1.49, 8.25, 22.297], [3.973, 9.998, 24.064], [7.857, 9.999, 22.584], [6.904, 6.42, 18.56], [4.664, 7.971, 15.368], [6.741, 8.249, 22.297], [1.164, 9.997, 24.114], [9.526, 8.227, 19.871], [9.222, 10.0, 24.059], [3.971, 6.502, 24.069], [8.149, 6.449, 20.434], [4.919, 1.621, 15.677], [9.27, 3.181, 16.304], [5.97, 1.715, 18.723], [2.479, 2.713, 16.525], [1.072, 2.915, 13.154], [5.239, 8.918, 12.523], [9.419, 8.696, 14.722], [6.979, 10.133, 18.371], [6.437, 10.51, 14.67], [6.096, 4.392, 18.799], [0.476, 1.52, 18.274], [9.636, 1.24, 11.53], [9.601, 5.145, 16.496], [2.747, 0.77, 15.488], [6.992, 7.6, 11.658], [9.641, 4.757, 12.065], [4.441, 3.576, 16.37], [4.682, 5.034, 14.49], [7.655, 10.185, 10.813], [2.98, 10.104, 20.551]]}, "run_times": ["melt and quench of 2 cells with the learned potential PET-MAD, 64 runs (164 atoms): 2,056 to 6,137 s each on 4 vCPUs (AMD EPYC, Intel Xeon).", "r²SCAN relaxation, 128 runs (164 atoms): 102 to 1,683 s each on 16 vCPUs (AMD EPYC, Intel Xeon).", "HSE06 single point, 4 runs (164 atoms): 392 to 1,036 s each on 16 vCPUs (AMD EPYC, Intel Xeon)."]}